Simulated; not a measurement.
{"formula": "Y3In3ZrSe8", "space_group": "R-3m", "property": "band gap under pressure", "method": {"name": "r²SCAN+rVV10, from cells of slightly less and more volume with the shape and atoms relaxed, at 0 K", "program": "dft", "known_error": "In our tests of r²SCAN on nine mostly stiff crystals without moments, the gap's dE/d ln V was on average 1.0 eV from the measured one and its dE/dP 7 meV per GPa, though a soft crystal's error per GPa can be many times that."}, "caution": "The crystal's structure or ground state is in some doubt; see the notes after the results.", "values": {"gap_slope_with_pressure_meV_per_GPa": -183, "gap_slope_with_log_volume_eV": 6.68, "least_direct_gap_slope_with_log_volume_eV": 6.68, "hydrostatic_bulk_modulus_GPa": 36.5}, "structure": {"cell": {"a": 8.073, "c": 22.926}, "sites": [["Y", "9d", 0.5, 0, 0.5], ["In", "9e", 0.5, 0, 0], ["Zr", "3b", 0, 0, 0.5], ["Se", "6c", 0, 0, 0.2372], ["Se", "18h", 0.1591, 0.8409, 0.5689]], "relaxed_in": "r²SCAN+rVV10", "starting_structure": "a calculated one from the Alexandria database"}, "ground_state": {"method": "r²SCAN+rVV10", "program": "dft", "energy_above_hull_meV_per_atom": 34, "band_gap_eV": 0.2, "magnetic_order": "none"}, "notes_on_the_results": {"notes": ["With 1% less and more volume (steps of 0.01 in ln V), and the shape and atoms relaxed, the pressure changes by +0.37 and −0.36 GPa, which is a bulk modulus of 36.5 GPa. Each 1% of volume changes a by 0.29% and c by 0.41%.", "The r²SCAN+rVV10 gap changes by −67 meV when squeezed and by +66 meV when stretched, so dE/d ln V is 6.68 eV and dE/dP is −183.3 meV per GPa.", "The gap stays direct, so the least direct gap has nearly the same slope.", "The remaining notes are on the crystal's structure and ground state.", "In r²SCAN+rVV10, a gap as narrow as this crystal's is often half the real one, or less."]}, "run_times": {"this_property": ["r²SCAN+rVV10 relaxation in a fixed cell, 5 runs (15 atoms, 108 k-points): from 9 s (1 step) to 21 s (4 steps) on 16 vCPUs (AMD EPYC), summing to 70 s.", "r²SCAN+rVV10 single point with band energies, 3 runs (15 atoms, 4×4×4 k-mesh, bands at 52 k-points): 10 to 16 s each on 16 vCPUs, summing to 41 s.", "Together these used 30 vCPU-minutes."]}}